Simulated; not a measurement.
{"formula": "Zr3Cu2Zn", "space_group": "P4/mmm", "property": "relaxed structure and formation energy", "method": {"name": "r²SCAN", "program": "dft", "known_error": "On alloys and other crystals with few anions or none in our tests, it missed measured formation enthalpies by 0.05 eV per atom and volumes by 1.5% on average. Its competing phases and elements may have used any of our builds. Put on one zero, their energies agreed within 0.13 meV per atom in nine of ten, but about one magnetic run in fifty ended in another state."}, "notes": ["The hull is built from a list of measured and predicted phases of these elements, in the same method. Most of those were relaxed by a learned potential and then loosely by DFT, which in a few left the potential's cell as it was.", "In our tests the cohesive energies of 22 transition metals missed by 0.4 eV per atom on average, and a compound carries its elements' errors in proportion.", "The states at the Fermi level are averaged over about 0.1 eV.", "A label such as Zr1 counts that element's sites, in the structure's order.", "The formation energy is relative to ω-Zr (lower in r²SCAN than its usual form), fcc Cu and hcp Zn.", "r²SCAN can give a metal moments that are too large, or that the real one lacks, and can choose the wrong order."], "caution": "Some of these results are doubtful; see the notes after them.", "values": {"formation_energy_eV_per_atom": -0.174, "energy_above_hull_meV_per_atom": 43, "cohesive_energy_eV_per_atom": 4.56, "band_gap_eV": 0.0, "states_at_fermi_level_per_eV_per_atom": 0.7, "unenhanced_sommerfeld_coefficient_mJ_per_K2_per_mol_of_atoms": 1.64, "density_g_per_cm3": 7.3, "volume_Å3_per_atom": 17.68, "magnetic_order": "ferromagnetic", "kind_of_order_is_decided_in_this_method": false, "net_moment_μB_per_formula_unit": 1.37, "dimensions_of_bonding": 3, "is_polar": false, "nearest_neighbours_Å": {"Zr–Cu": 2.8, "Zr–Zn": 2.87}, "neighbours": {"Zr1": "8 Cu at 2.86 Å and 6 Zr (2 at 3.25 and 4 at 3.27 Å)", "Zr2": "4 Cu at 2.80 Å, 4 Zn at 2.87 Å and 6 Zr (1 at 3.25, 4 at 3.27 and 1 at 3.42 Å)", "Cu": "8 Zr (4 at 2.80 and 4 at 2.86 Å), 5 Cu (4 at 3.27 and 1 at 3.36 Å) and 1 Zn at 3.28 Å", "Zn": "8 Zr at 2.87 Å, 4 Zn at 3.27 Å and 2 Cu at 3.28 Å"}, "lowest_mixture_of_other_formulas": [{"formula": "Zr7Cu10", "space_group": "Cmce", "share_of_atoms": 0.436, "formation_energy_eV_per_atom": -0.183, "structure_is_from": "the Materials Project"}, {"formula": "ZrZn", "space_group": "Pm-3m", "share_of_atoms": 0.333, "formation_energy_eV_per_atom": -0.322, "structure_is_from": "the Materials Project"}, {"formula": "Zr2Cu", "space_group": "I4/mmm", "share_of_atoms": 0.231, "formation_energy_eV_per_atom": -0.128, "structure_is_from": "the Materials Project"}], "energy_above_that_mixture_meV_per_atom": 43}, "structure": {"cell": {"a": 3.269, "c": 9.925}, "sites": [["Zr", "1a", 0, 0, 0], ["Zr", "2g", 0, 0, 0.3278], ["Cu", "2h", 0.5, 0.5, 0.1693], ["Zn", "1d", 0.5, 0.5, 0.5]], "relaxed_in": "r²SCAN", "before_relaxation": {"source": "a calculated one from the Alexandria database", "space_group": "P4/mmm", "cell": {"a": 3.281, "c": 10.007}, "sites": [["Zr", "1a", 0, 0, 0], ["Zr", "2g", 0, 0, 0.3285], ["Cu", "2h", 0.5, 0.5, 0.1656], ["Zn", "1d", 0.5, 0.5, 0.5]]}}, "notes_on_the_results": {"notes": ["DFT reaches this structure both by itself and after a learned potential has taken the relaxation's first steps. No distortion of lower symmetry was looked for, except any that an order of spins or orbitals brings, so the crystal may be unstable against one.", "Another state ties with parallel spins, which are shown by convention.", "Another structure of this formula, one from the Materials Project in space group Fd-3m, lies 14 meV per atom above the crystal.", "The magnetic order is undecided, since the lowest states are too close to rank with confidence."]}, "run_times": {"relaxation_and_ground_state": ["The learned potential PET-MAD, first guess at the structure, which DFT may not use (6 atoms): 17 s on 4 vCPUs (AMD EPYC).", "r²SCAN single point, 12 runs: from 4 s (6 atoms, 288 k-points, light settings) to 23 s (12 atoms, 144 k-points, spin-polarised, light settings) on 4 vCPUs (AMD EPYC), summing to 2.1 min.", "r²SCAN single point, 4 runs (spin-polarised): from 18 s (12 atoms, 484 k-points) to 54 s (24 atoms, 72 k-points, light settings) on 16 vCPUs (Intel Xeon), summing to 2.5 min.", "r²SCAN relaxation, 2 runs (6 atoms, spin-polarised): 6 s (384 k-points, 2 steps) and 13 s (392 k-points, 6 steps) on 16 vCPUs (Intel Xeon).", "r²SCAN relaxation (6 atoms, 128 k-points, spin-polarised, 4 steps): 10 s on 4 vCPUs (AMD EPYC).", "r²SCAN single point (12 atoms, 144 k-points, spin-polarised, light settings): 28 s on 4 vCPUs (AMD EPYC).", "r²SCAN single point with band energies (6 atoms, 968 k-points, bands at 205 k-points, spin-polarised): 24 s on 16 vCPUs (Intel Xeon).", "Together these used 63 vCPU-minutes."]}}